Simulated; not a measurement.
{"material": "amorphous SiO₂/largely crystalline HfO₂ with an oxide layer of 50% B and 50% Lu", "family": "dipole layers between amorphous silica and largely crystalline hafnia", "design": {"dopant": "B", "codopant": "Lu", "share": 50}, "added_cations_1e14_per_cm2": {"B": 3.63, "Lu": 3.63}, "method": "Learned potentials made this structure. NEP89 quenched the two films, and PET-MAD relaxed them, and then, with every mass set to 25 u, melted the middle of the stack at 5000 K, held it at 3200 K for 4.5 ps, cooled it to 1400 K in 9 ps and then to 100 K, and relaxed it. r²SCAN at 500 eV (PAW, Γ point, dipole correction) then relaxed it for up to 12 steps, towards 0.12 eV/Å. Atoms tagged 0 stayed where the potentials put them, and those tagged 2 moved as one body. The undoped stacks' and crystalline oxides' values were calculated beforehand in the DFT code, with the same PAW files. A threshold shift is the vacuum step of a blank, which is the same stack with a layer of HfO₂, less this stack's.", "check_against_measurements": "This method missed its check: for six elements, differences between mean shifts were 0.32 V off, where 0.25 was allowed and predicting no change gives 0.44. That supports a large change's direction, and not its size. The other quantities are unchecked. No measured shift was compared for B. No measured shift was compared for Lu.", "limits": "There is no silicon channel, gate metal or fixed charge, and the layer was put at the interface by hand. The potentials have no explicit long-range electrostatics. PET-MAD's energies favour large dipoles more than r²SCAN's do, so it probably exaggerates differences between layers. The slab's free faces can set its gap. The melt's height is fixed by an assumed volume for each oxide, which the added thickness mostly repeats.", "note": "This is one small glass. Its step scatters from glass to glass by 0.6 to 1.2 V, depending on the layer, so only the mean of many is a prediction. A state's shares are as the DFT code divides it among the atoms, and another division would give other shares.", "zero_of_the_shifts": "The blank only adds HfO₂ to HfO₂, which should shift nothing, yet its vacuum step lies 0.26 ± 0.05 V from that of the stack with no layer, for an unknown cause. So the zero of these shifts is unsure by about that much, and those from the blank were mostly more negative than the measured ones. This layer's mean shift is negative from the blank and positive from the stack with no layer, so the calculation doesn't show which way it moves a threshold.", "threshold_shift_of_all_cells_V": {"mean": -0.141, "standard_error": 0.079, "cells": 125, "mean_from_the_stack_with_no_layer": 0.133}, "r2SCAN": {"vacuum_step_hafnia_less_silica_eV": -1.331, "slab_gap_eV": 3.736, "highest_filled_state_shares": {"O": 0.94, "Si": 0.0, "Hf": 0.05, "B": 0.01, "Lu": 0.01}, "lowest_empty_state_shares": {"O": 0.44, "Si": 0.0, "Hf": 0.56, "B": 0.0, "Lu": 0.0}, "threshold_shift_V": -0.092, "largest_force_left_eV_per_angstrom": 0.112, "dopants": {"B": {"effective_coordination_number": 2.95, "oxygen_bond_angstrom": 1.368, "share_of_its_oxygens_on_Si": 0.55, "share_of_its_oxygens_on_Hf": 0.45}, "Lu": {"effective_coordination_number": 5.08, "oxygen_bond_angstrom": 2.177, "share_of_its_oxygens_on_Si": 0.35, "share_of_its_oxygens_on_Hf": 0.59}}, "Si_O_Si_bridges": 42, "oxygens_on_one_Si": 12, "O_O_bonds": 0}, "structure_from_the_learned_potentials": {"cell_angstrom": [10.5, 10.5, 29.0], "elements": "O O Si O O O O O O Si Si O Si Si Si O O O Si O O O Si O O O Si Si O O Si O O O Si O Si O O Si O O O O O Si O Si O Si Si O O Si Si Si O O O O O Si O O O O Si Si O O O O Hf Hf O Hf O O Hf O Hf O O Hf Hf O Hf O Hf O O O O O O Hf O O O O O Hf O Hf O O Hf Hf O O Hf O O O O O O O O O Hf O O O O Hf O O Hf Hf Hf O O Hf O Hf Hf O O O O O Hf O O O B B Lu O O O O B O O O Lu B O O Lu Lu O", "tags": "10000100011111010100010000011110100100011101110110011100100100010010101011121212111122212122221111112211112121212221212212112212111122222222112211111111111111111111", "positions_angstrom": [[5.393, 4.324, 10.266], [2.27, 1.735, 8.464], [4.449, 5.534, 6.266], [8.019, 7.15, 5.273], [8.524, 3.012, 6.498], [9.887, 5.339, 10.462], [5.318, 6.712, 5.525], [0.569, 9.319, 8.714], [6.514, 10.289, 7.764], [2.507, 0.699, 9.699], [2.926, 6.917, 11.82], [5.843, 8.89, 9.837], [9.09, 9.791, 13.514], [0.095, 1.188, 11.564], [6.81, 8.898, 8.581], [7.591, 4.501, 15.095], [5.598, 1.404, 5.901], [8.337, 9.027, 9.198], [6.651, 0.181, 6.166], [6.735, 7.722, 7.471], [9.37, 0.597, 7.917], [3.506, 2.823, 13.134], [8.494, 4.187, 7.611], [1.124, 5.967, 8.389], [9.398, 8.479, 6.964], [2.342, 7.92, 7.242], [1.857, 1.486, 6.876], [10.171, 3.733, 10.124], [3.352, 1.23, 10.99], [2.576, 7.375, 13.304], [6.641, 5.455, 14.255], [7.057, 4.287, 8.311], [3.787, 5.549, 11.857], [2.818, 5.676, 6.172], [5.484, 4.293, 8.656], [2.205, 2.813, 15.401], [4.62, 2.615, 6.398], [8.17, 0.663, 5.729], [8.886, 5.684, 7.194], [5.421, 8.213, 11.213], [3.813, 8.103, 11.172], [6.05, 6.719, 11.23], [1.88, 10.378, 6.644], [5.817, 9.062, 12.522], [9.757, 2.49, 11.056], [0.954, 5.618, 9.951], [4.791, 5.529, 7.861], [2.621, 3.767, 14.141], [3.008, 0.172, 13.453], [1.972, 9.331, 7.877], [1.638, 6.504, 6.922], [9.993, 10.228, 14.757], [9.552, 0.136, 12.189], [5.351, 5.286, 11.561], [9.27, 1.555, 6.594], [6.573, 7.714, 5.851], [1.634, 6.716, 10.884], [0.367, 1.914, 6.317], [4.869, 4.063, 5.666], [5.448, 5.963, 15.266], [4.868, 2.918, 8.0], [9.285, 6.987, 6.312], [3.149, 9.836, 8.869], [6.054, 4.729, 12.912], [9.59, 3.572, 8.639], [6.321, 9.27, 5.379], [2.842, 1.453, 12.545], [9.541, 9.507, 8.22], [1.026, 0.548, 10.422], [3.066, 2.214, 6.079], [1.307, 4.004, 10.099], [0.346, 6.641, 5.921], [4.734, 5.25, 19.345], [7.883, 3.768, 19.71], [10.061, 0.682, 20.047], [3.087, 0.704, 22.189], [5.862, 3.404, 19.287], [8.337, 9.796, 21.71], [5.375, 8.773, 19.803], [6.586, 7.391, 23.724], [9.812, 1.785, 18.073], [1.273, 2.661, 18.069], [9.188, 6.943, 17.04], [5.753, 1.465, 18.418], [10.086, 5.952, 22.2], [3.083, 4.578, 23.674], [8.34, 3.287, 23.297], [0.667, 4.886, 16.08], [4.838, 8.539, 23.295], [6.796, 5.681, 20.062], [1.338, 7.068, 21.908], [4.835, 1.822, 21.904], [4.837, 7.07, 21.906], [3.085, 9.828, 23.657], [4.953, 7.18, 18.801], [8.572, 9.949, 19.537], [9.602, 2.764, 16.304], [1.153, 1.699, 12.727], [6.087, 0.482, 16.656], [9.902, 8.385, 19.163], [10.085, 7.39, 23.723], [3.087, 5.951, 22.201], [3.088, 6.35, 20.228], [1.514, 2.965, 20.048], [0.974, 0.518, 16.908], [8.356, 4.841, 18.123], [6.586, 5.954, 22.198], [2.283, 4.226, 17.23], [10.091, 2.137, 23.717], [9.952, 3.206, 19.71], [8.337, 8.542, 23.295], [1.879, 8.947, 18.49], [8.342, 4.546, 21.718], [1.341, 1.822, 21.898], [1.332, 9.793, 21.71], [4.549, 10.197, 18.818], [6.589, 9.834, 23.667], [2.989, 4.05, 19.272], [4.842, 9.794, 21.711], [10.092, 4.58, 23.675], [1.406, 7.236, 19.463], [3.087, 2.134, 23.724], [3.979, 1.988, 17.685], [1.469, 8.179, 15.583], [4.832, 4.544, 21.718], [4.836, 3.287, 23.299], [1.67, 6.006, 18.014], [6.587, 4.58, 23.669], [2.74, 0.437, 18.088], [8.59, 6.782, 18.955], [9.18, 4.953, 16.236], [2.624, 1.212, 20.006], [8.335, 7.07, 21.906], [10.089, 0.702, 22.191], [6.587, 2.14, 23.72], [1.337, 8.537, 23.295], [6.587, 0.705, 22.192], [3.089, 7.388, 23.727], [10.086, 9.832, 23.666], [8.338, 1.821, 21.904], [7.282, 8.323, 19.368], [10.132, 6.085, 20.092], [1.34, 3.286, 23.296], [1.337, 4.542, 21.715], [7.847, 2.095, 18.54], [7.522, 10.086, 13.832], [6.29, 9.555, 13.709], [5.157, 10.28, 16.01], [0.455, 1.61, 15.143], [3.312, 4.984, 15.142], [3.838, 10.091, 16.351], [7.353, 6.865, 13.802], [5.407, 9.53, 14.782], [4.451, 5.32, 15.898], [9.01, 10.426, 17.666], [9.248, 8.192, 13.226], [4.337, 4.989, 17.211], [0.09, 8.985, 16.991], [8.704, 7.075, 13.814], [1.493, 4.572, 13.389], [9.52, 6.19, 14.433], [1.115, 6.338, 14.558], [3.127, 9.013, 14.612], [6.649, 0.306, 20.043]]}, "structure_after_r2SCAN": {"cell_angstrom": [10.5, 10.5, 29.0], "elements": "O O Si O O O O O O Si Si O Si Si Si O O O Si O O O Si O O O Si Si O O Si O O O Si O Si O O Si O O O O O Si O Si O Si Si O O Si Si Si O O O O O Si O O O O Si Si O O O O Hf Hf O Hf O O Hf O Hf O O Hf Hf O Hf O Hf O O O O O O Hf O O O O O Hf O Hf O O Hf Hf O O Hf O O O O O O O O O Hf O O O O Hf O O Hf Hf Hf O O Hf O Hf Hf O O O O O Hf O O O B B Lu O O O O B O O O Lu B O O Lu Lu O", "tags": "10000100011111010100010000011110100100011101110110011100100100010010101011121212111122212122221111112211112121212221212212112212111122222222112211111111111111111111", "positions_angstrom": [[5.408, 4.289, 10.257], [2.27, 1.735, 8.464], [4.449, 5.534, 6.266], [8.019, 7.15, 5.273], [8.524, 3.012, 6.498], [9.947, 5.306, 10.48], [5.318, 6.712, 5.525], [0.569, 9.319, 8.714], [6.514, 10.289, 7.764], [2.547, 0.695, 9.685], [3.002, 6.87, 11.819], [5.841, 8.875, 9.824], [9.19, 9.718, 13.505], [0.173, 1.164, 11.565], [6.81, 8.898, 8.581], [7.738, 4.372, 15.005], [5.598, 1.404, 5.901], [8.337, 9.027, 9.195], [6.651, 0.181, 6.166], [6.735, 7.722, 7.471], [9.37, 0.597, 7.917], [3.627, 2.76, 13.107], [8.494, 4.187, 7.611], [1.124, 5.967, 8.389], [9.398, 8.479, 6.964], [2.342, 7.92, 7.242], [1.857, 1.486, 6.876], [10.217, 3.708, 10.109], [3.42, 1.24, 10.938], [2.637, 7.32, 13.298], [6.783, 5.359, 14.211], [7.057, 4.287, 8.311], [3.877, 5.518, 11.886], [2.818, 5.676, 6.172], [5.484, 4.293, 8.656], [2.311, 2.718, 15.354], [4.62, 2.615, 6.398], [8.17, 0.663, 5.729], [8.886, 5.684, 7.194], [5.491, 8.172, 11.207], [3.884, 8.064, 11.192], [6.12, 6.678, 11.189], [1.88, 10.378, 6.644], [5.948, 9.003, 12.5], [9.831, 2.458, 11.046], [0.999, 5.594, 9.95], [4.791, 5.529, 7.861], [2.74, 3.695, 14.115], [3.112, 0.103, 13.353], [1.972, 9.331, 7.877], [1.638, 6.504, 6.922], [10.097, 10.134, 14.751], [9.643, 0.114, 12.211], [5.428, 5.25, 11.548], [9.27, 1.555, 6.594], [6.573, 7.714, 5.851], [1.724, 6.67, 10.867], [0.367, 1.914, 6.317], [4.869, 4.063, 5.666], [5.616, 5.828, 15.261], [4.868, 2.918, 8.0], [9.285, 6.987, 6.312], [3.149, 9.836, 8.869], [6.166, 4.67, 12.866], [9.59, 3.572, 8.639], [6.321, 9.27, 5.379], [2.938, 1.417, 12.5], [9.541, 9.507, 8.22], [1.086, 0.509, 10.424], [3.066, 2.214, 6.079], [1.352, 3.978, 10.048], [0.346, 6.641, 5.921], [4.821, 5.147, 19.299], [7.981, 3.674, 19.664], [10.142, 0.581, 19.995], [3.174, 0.604, 22.134], [5.95, 3.31, 19.269], [8.424, 9.696, 21.655], [5.465, 8.669, 19.747], [6.673, 7.291, 23.668], [9.882, 1.69, 18.036], [1.327, 2.611, 18.034], [9.3, 6.844, 16.987], [5.828, 1.394, 18.383], [10.174, 5.852, 22.145], [3.17, 4.477, 23.618], [8.427, 3.187, 23.241], [0.775, 4.76, 16.06], [4.925, 8.438, 23.239], [6.906, 5.588, 20.0], [1.425, 6.968, 21.852], [4.922, 1.722, 21.848], [4.924, 6.97, 21.85], [3.172, 9.728, 23.602], [5.036, 7.083, 18.758], [8.657, 9.84, 19.487], [9.673, 2.662, 16.261], [1.251, 1.674, 12.708], [6.172, 0.462, 16.592], [9.978, 8.287, 19.112], [10.172, 7.29, 23.668], [3.174, 5.851, 22.145], [3.176, 6.263, 20.18], [1.593, 2.876, 20.006], [1.052, 0.457, 16.886], [8.468, 4.735, 18.067], [6.673, 5.854, 22.142], [2.411, 4.093, 17.197], [10.178, 2.037, 23.661], [10.024, 3.099, 19.694], [8.424, 8.441, 23.24], [1.96, 8.846, 18.435], [8.429, 4.446, 21.662], [1.428, 1.721, 21.843], [1.419, 9.693, 21.654], [4.641, 10.1, 18.763], [6.676, 9.733, 23.611], [3.084, 3.951, 19.247], [4.929, 9.694, 21.656], [10.179, 4.48, 23.619], [1.506, 7.113, 19.392], [3.174, 2.034, 23.668], [4.045, 1.918, 17.663], [1.576, 8.129, 15.564], [4.92, 4.444, 21.662], [4.923, 3.187, 23.243], [1.823, 5.911, 17.942], [6.674, 4.48, 23.613], [2.831, 0.33, 18.043], [8.676, 6.682, 18.891], [9.293, 4.833, 16.191], [2.708, 1.12, 19.948], [8.422, 6.97, 21.85], [10.176, 0.602, 22.135], [6.674, 2.04, 23.664], [1.424, 8.437, 23.239], [6.674, 0.605, 22.136], [3.176, 7.288, 23.671], [10.173, 9.731, 23.61], [8.425, 1.721, 21.848], [7.361, 8.226, 19.288], [10.227, 5.983, 20.027], [1.427, 3.186, 23.241], [1.424, 4.442, 21.66], [7.922, 2.005, 18.5], [7.629, 10.021, 13.834], [6.398, 9.497, 13.69], [5.247, 10.251, 15.957], [0.543, 1.53, 15.114], [3.468, 4.876, 15.118], [3.922, 10.074, 16.296], [7.475, 6.779, 13.775], [5.493, 9.481, 14.744], [4.605, 5.195, 15.879], [9.083, 10.338, 17.623], [9.347, 8.131, 13.19], [4.487, 4.864, 17.188], [0.171, 8.904, 16.953], [8.826, 7.0, 13.779], [1.624, 4.522, 13.376], [9.65, 6.114, 14.389], [1.237, 6.262, 14.592], [3.21, 8.975, 14.567], [6.735, 0.212, 19.992]]}, "run_times": ["melt and quench of 2 cells with the learned potential PET-MAD, 64 runs (164 atoms): 3,859 to 5,714 s each on 4 vCPUs (AMD EPYC, Intel Xeon).", "r²SCAN relaxation, 127 runs (164 atoms): 118 to 786 s each on 16 vCPUs (AMD EPYC, Intel Xeon).", "HSE06 single point, 4 runs (164 atoms): 453 to 815 s each on 16 vCPUs (AMD EPYC, Intel Xeon)."]}